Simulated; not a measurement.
{"formula": "C12H24Cl2CuMn2N4O8", "space_group": "P-1", "property": "lattice thermal conductivity", "of": {"temperature_K": 600}, "method": {"name": "the phonons' Boltzmann equation with three-phonon, four-phonon and isotope scattering but none by spins, and wave-like tunnelling between branches, on forces from r²SCAN+rVV10", "program": "The DFT code, phono3py 4.13 and FourPhonon 1.3, with our own scripts for the force constants", "known_error": "In our tests near 300 K, some in PBEsol, crystals that were too anharmonic for this method or had imaginary modes came out at 0.3 to 4 times the measured value."}, "notes": ["An element's sites are numbered in the order in which the structure lists them.", "Wavevectors q are in the reciprocal axes of the conventional cell.", "The remaining notes are on the crystal's structure and ground state.", "Without a U, the gap in r²SCAN+rVV10 of a compound with moments on an open d shell can be several times too narrow.", "r²SCAN+rVV10 can choose the wrong magnetic order, or give one to a crystal that really has none."], "caution": "Some of these results are doubtful; see the notes after them.", "structure": {"cell": {"a": 6.536, "b": 8.215, "c": 10.777, "alpha": 110.88, "beta": 95.15, "gamma": 107.15}, "sites": [["N", "2i", 0.1315, 0.9479, 0.1514], ["N", "2i", 0.2323, 0.2529, 0.0599], ["H", "2i", 0.0399, 0.7133, 0.2069], ["H", "2i", 0.1016, 0.6721, 0.0439], ["H", "2i", 0.1089, 0.0298, 0.2427], ["H", "2i", 0.173, 0.0597, 0.5997], ["H", "2i", 0.2071, 0.3467, 0.1448], ["H", "2i", 0.2965, 0.9822, 0.1573], ["H", "2i", 0.302, 0.4567, 0.9736], ["H", "2i", 0.2937, 0.2307, 0.8698], ["H", "2i", 0.3114, 0.0411, 0.4663], ["H", "2i", 0.3828, 0.2452, 0.0845], ["H", "2i", 0.4369, 0.8568, 0.3092], ["H", "2i", 0.494, 0.3447, 0.7561], ["Cu", "1a", 0, 0, 0], ["Mn", "2i", 0.1134, 0.6405, 0.6374], ["C", "2i", 0.0234, 0.7478, 0.1183], ["C", "2i", 0.1995, 0.2714, 0.5274], ["C", "2i", 0.2169, 0.3075, 0.9441], ["C", "2i", 0.2936, 0.1404, 0.5598], ["C", "2i", 0.3097, 0.6561, 0.3903], ["C", "2i", 0.4895, 0.757, 0.3368], ["O", "2i", 0.0847, 0.2157, 0.409], ["O", "2i", 0.1589, 0.5104, 0.3049], ["O", "2i", 0.2348, 0.4272, 0.6218], ["O", "2i", 0.3176, 0.7244, 0.5159], ["Cl", "2i", 0.3139, 0.867, 0.8554]], "relaxed_in": "r²SCAN+rVV10", "starting_structure": "a measured one from the Crystallography Open Database"}, "values": {"conductivity_W_per_m_K": null}, "ground_state": {"method": "r²SCAN+rVV10", "program": "dft", "energy_above_hull_meV_per_atom": 115, "magnetic_order": "ferrimagnetic", "kind_of_order_is_decided_in_this_method": false}, "notes_on_the_results": {"notes": ["The conductivity isn't settled, since at 600 K the calculated widths of its phonons are on average 53.4% of their frequencies, counting none as over 100%, and we trust this perturbation theory only up to 8%. Without four-phonon scattering, whose calculated rates are unsure once they are so high, the mean width would be 9.3%. The fitted force constants give no imaginary phonon.", "Much of the heat would pass by tunnelling between modes, which this method overestimates in a crystal of weakly bound layers, chains or molecules. The solution itself came to 3.98 W/(m K), as a mean over directions. That and the figures below may be far off, and count as no values. In our tests, crystals that were too anharmonic mostly came out at 0.4 to 0.9 times their measured conductivities, but CuI at 4 times. The force constants were fitted to the forces in 142 randomly displaced supercells, with Born charges found by perturbation theory with PBEsol+U, on the crystal as relaxed in that, with a U of 7 eV on Cu and 3.9 eV on Mn.", "By direction, the solution came to 3.70 W/(m K) along a, 3.43 along b and 4.41 along c, and its principal values are 2.94, 3.11 and 5.88. The lowest lies 33° from b. The lowest isn't settled, since much of it is tunnelling between modes, which this method overestimates across weakly bound layers or chains. The middle principal value, 3.11, may be too high, since 99% of it is tunnelling between modes, which this method overestimates across weakly bound chains or molecules.", "The forces are those of the ferrimagnetic state that was calculated, at 0 K. Its spins then have less symmetry than the crystal, so the fit averages the force constants over their domains, and misses the harmonic forces by 0.2%. Heat that the spins carry is left out, and so is their scattering of phonons. That scattering would lower the lattice's part, above all where the spins are disordered. In our test at 300 K, MnF₂, MnO and MnTe, and NiO and Fe₂O₃ with a U, came out at 0.7 to 1.4 times their measured conductivities, but Cr₂O₃ at 3.4 times.", "The heat capacity is 2.72 MJ/(m³ K). In displacements as large as classical thermal motion's, the cubic forces are 19% of the harmonic ones. The strongest bonds set that figure, which says little of a loosely held atom. Over all the modes, most of which carry little heat, the phonons' widths are on average 53.4% of their frequencies, and would be 9.3% without four-phonon scattering. Four-phonon collisions make 68% of the scattering of those that carry the heat.", "Half of the heat is carried by phonons below 81 cm⁻¹, and nine tenths below 492, in a spectrum that reaches 3429 and whose widest gap runs from 1668 to 3007. Half is carried by free paths of over 0.10 nm, in modes that hold 2.3% of the heat capacity. Half is carried by phonons that are faster than 1.3 km/s, and half by those that live longer than 0.10 ps. These medians follow whichever modes still carry the heat, so more scattering can raise them.", "By frequency, in steps of 200 cm⁻¹ from zero, the shares of the heat are 70, 16, 5, 1, 1, 1 and 1%, with 4% above 1400. By branch, counted from the lowest at each wavevector, the first 6 carry 13, 19, 4, 4, 2 and 1%, and the other 153 together 56%.", "These are the 8 modes with the largest shares of the heat on this mesh of 75 wavevectors, each with its number of equivalent wavevectors, its frequency, speed and lifetime, and their joint share: branch 2 at q = (0, 1/5, 0), ×2, 21 cm⁻¹, 2.0 km/s, 1.4 ps, 11.7%; branch 1 at q = (0, 1/5, −1/3), ×2, 24 cm⁻¹, 1.8 km/s, 0.79 ps, 6.3%; branch 1 at q = (1/5, −1/5, 0), ×2, 25 cm⁻¹, 2.5 km/s, 0.24 ps, 3.5%; branch 3 at q = (0, 1/5, 1/3), ×2, 35 cm⁻¹, 1.7 km/s, 0.25 ps, 1.4%; branch 2 at q = (1/5, −2/5, 1/3), ×2, 35 cm⁻¹, 1.3 km/s, 0.40 ps, 1.3%; branch 2 at q = (1/5, 1/5, −1/3), ×2, 32 cm⁻¹, 1.7 km/s, 0.18 ps, 1.1%; branch 2 at q = (1/5, −1/5, 0), ×2, 28 cm⁻¹, 2.4 km/s, 0.08 ps, 1.1%; branch 4 at q = (1/5, 0, 0), ×2, 43 cm⁻¹, 2.8 km/s, 0.05 ps, 1.0%. The modes nearest Γ also stand for the longer waves that the mesh misses, so their shares, and those of the lowest frequencies, depend on the mesh. The four-phonon rates are sampled at random, so the lifetime and share of a mode that is scattered mostly that way can be far off.", "It would be 3% higher without four-phonon scattering, the same with one isotope of each element, and the same by relaxation times. Tunnelling between modes gives 100% of it, or 4.0 W/(m K), which is left out of the shares of the heat above. In grains of 100 nm, whose walls scatter every phonon, it is 3.98 W/(m K), or 100% as much. That includes 4.0 W/(m K) of tunnelling, which was calculated again with the walls' scattering added to the modes' widths. Of the heat in those grains, tunnelling aside, half is carried below 82 cm⁻¹ and nine tenths below 492, and the lowest three branches carry 37%. Tunnelling isn't calculated again for the mean values without four-phonon scattering and with one isotope of each element, but is held at 4.0 W/(m K).", "By the fitted force constants, the lowest optical mode at Γ is 33 cm⁻¹, with 81% of its kinetic energy on O (29% on O3 and 28% on O4); and the lowest mode of the waves that double the cell, at q = (0, 1/2, 0), is 21 cm⁻¹, with 36% of its kinetic energy on Cl, 21% on C, 13% on O, 12% on Cu and 11% on N. Under 40 cm⁻¹ the fit can be off by tens of cm⁻¹, and can hide a weak instability. A mode can be low because its atoms are heavy, so these shares needn't show which atom is held most loosely.", "At 600 K its phonons are strongly damped. Heat then also shifts their frequencies, which is left out, and can change the value by a third or more. The widths and the four-phonon share may be too high, and the conductivity too low, since the crystal has stiff bonds, with phonons up to 3429 cm⁻¹, and where such bonds swing, as in a molecular ion, this method can overstate four-phonon scattering. Hydrogen's zero-point motion is large, and its effect on the force constants is left out. In our test, r²SCAN gave LiH 1.5 times its measured conductivity, and NaH 3 times a pressed pellet's.", "In its harmonic spectrum, by frozen waves, a mode at Γ or on the zone's boundary is too soft, beside the calculation's noise, to be sure of its frequency or that it's real.", "The remaining notes are on the crystal's structure and ground state.", "The magnetic order is undecided, since the lowest states are too close to rank with confidence."]}, "run_times": {"this_property": ["Drawing of randomly displaced supercells: 17 s on 4 vCPUs (Intel Xeon).", "r²SCAN+rVV10 single point, 146 runs (spin-polarised): from 13 s (159 atoms, 4 k-points) to 4.1 min (265 atoms, 9 k-points) on 16 vCPUs, summing to 2.7 h.", "PBEsol+U single point, 2 runs (53 atoms, 24 k-points, spin-polarised): 12 to 29 s each on 16 vCPUs.", "PBEsol+U search for the lowest filling of the orbitals (53 atoms, 6 k-points, spin-polarised, light settings): 51 s on 4 vCPUs (Intel Xeon).", "PBEsol+U relaxation, 2 runs (53 atoms, spin-polarised): 1.9 min (90 k-points, 2 steps) and 3.3 min (24 k-points, 13 steps) on 16 vCPUs (Intel Xeon).", "PBEsol+U single point with band energies, 2 runs (53 atoms, 90 k-points, spin-polarised): 2.0 min (bands at 66 k-points) and 5.3 min (bands at 110 k-points) on 16 vCPUs (Intel Xeon).", "PBEsol+U DFPT permittivity and Born charges with their ground state (53 atoms, 30 k-points, further k-points of its own for the field's response, spin-polarised): 3.3 min on 16 vCPUs (Intel Xeon).", "phono3py and FourPhonon, phonon Boltzmann transport with three-phonon scattering and randomly sampled four-phonon processes, after a fit of force constants to given forces (53 atoms, 75 three-phonon q-points): 94 min on 16 vCPUs (Intel Xeon).", "Together these used 72 vCPU-hours."]}}